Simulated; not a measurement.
{"material": "I4/mcm Nb₅Ge₃(110) on Pm-3n Nb₃Au(110)", "family": "joints between two conductors", "design": {"substrate": "Nb3Au", "film": "Nb5Ge3", "fit": 1}, "method": "One abrupt interface between two stoichiometric slabs in vacuum, at 0 K, with the film strained to the substrate. Indices are on the axes of each space group's standard setting. Each crystal was relaxed beforehand in r²SCAN+rVV10 in VASP. The learned potential PET-MAD ranked its faces and endings, and with D3 chose the arrangement, and but for magnetic metals and some other magnets set the film's thinning and inner displacements and each slab's far face, which DFT holds as they are. r²SCAN+rVV10 in our DFT code (PAW, 480 eV, dipole correction) relaxed up to 6 Å on each side of the interface, and the same atoms of each slab alone, for up to three pairs of endings. The values are those of the pair with the highest work of separation less the cost of its two cuts, which is the potential's less what the bare slabs gain in DFT.", "check_against_measurements": {"summary": "The works were compared with published values for 30 pairs. The 6 pairs of solid elements, whose values rest on estimated surface energies, were 0.27 J/m² off (root mean square), but the 24 of a metal on a carbide, nitride or boride, mostly measured as liquid drops and then raised by 28% (the median by which the solid metals' calculated surface energies exceed their liquids' measured surface tensions), were 1.3 J/m² too high on average, and their differences hardly beat predicting none (1.15 against 1.26 J/m²). The work functions of 41 faces, nearly all of elements, were 0.31 eV off, and 0.11 eV too low on average. Works between other compounds, and the distance, are unchecked. About a fifth of the library was added after this comparison: most of its magnets, ordered alloys and semimetals, every crystal of over 24 atoms, and those with Pr, Nd or a noble gas.", "properties": {"work of separation": {"bar": "missed, with an error in a change of 1.18 J/m², against a bar of 0.45 and 1.44 for predicting no change", "least_change_taken_as_resolved": "1.45 J/m²"}, "contact potential": {"bar": "missed, with an error in a change of 0.41 eV, against a bar of 0.30 and 0.82 for predicting no change", "least_change_taken_as_resolved": "0.45 eV"}}}, "warnings": ["Nothing tests how far the two crystals would react in time, or whether this interface could be grown. Other faces, endings or oxygen contents can give very different values."], "substrate": {"formula": "Nb3Au", "space_group": "Pm-3n", "lattice_lengths_A": [5.203, 5.203, 5.203], "face": "(110)", "cells_in_the_ending": 1, "outer_planes_before_relaxing": "Nb₂, Nb₂ at 0.9 Å, Au₂ at 1.8 Å, Nb₂ at 2.8 Å", "on_the_relaxed_bare_face": "each element's outermost atom lies at a depth of 0.0 Å for Nb and 1.4 Å for Au", "bare_work_function_eV": 4.17}, "film": {"formula": "Nb5Ge3", "space_group": "I4/mcm", "lattice_lengths_A": [10.162, 10.162, 5.123], "face": "(110)", "cells_in_the_ending": 1, "outer_planes_before_relaxing": "Nb₂Ge, Nb₂ at 1.1 Å, Nb₂Ge₂ at 2.5 Å", "on_the_relaxed_bare_face": "each element's outermost atom lies at a depth of 0.0 Å for Ge and 0.1 Å for Nb", "note": "The lattice lengths are the unstrained crystal's, and the bare levels the strained film's.", "bare_work_function_eV": 3.79}, "fit": "2 cells of Nb₅Ge₃(110) on 2 of Nb₃Au(110), with [001] along [001], in 76.6 Å² and 128 atoms; the film is strained by +2.4% and +1.6% in the plane and −1.1% along its normal", "values": {"work_of_separation_J_per_m2": 4.93, "shortest_distance_across_A": 2.61, "contact_potential_eV": -0.38}, "standard_errors": {}, "definitions": {"work_of_separation_J_per_m2": "The energy to part the interface into two relaxed slabs, with the film still strained.", "shortest_distance_across_A": "The shortest distance between an atom of the substrate and one of the film.", "contact_potential_eV": "The film's work function less the substrate's, on the bare faces that join."}, "search": ["the learned potential PET-MAD, with D3's dispersion, relaxed 72 placings of 9 pairs of endings, and has a work of separation of 5.17 J/m² for this one", "Nb₃Au ends, before relaxing and in one cell of its face, in Nb₂, Nb₂ at 0.9 Å, Au₂ at 1.8 Å, Nb₂ at 2.8 Å", "Nb₅Ge₃ ends, before relaxing and in one cell of its face, in Nb₂Ge, Nb₂ at 1.1 Å, Nb₂Ge₂ at 2.5 Å"], "other_endings": ["in the same DFT with Nb₃Au ending in Au, Nb₂ at 0.9 Å, Nb₂ at 1.8 Å, Nb₂ at 2.8 Å (the cut goes through a plane of Au₂, and leaves it partly filled, with Au), which ranks 0.41 J/m² behind: contact potential −0.65 eV and work of separation 4.53 J/m², with a bare work function of 4.43 eV for Nb₃Au and Ge–Nb nearest across (its joined cell's furthest atom, of Nb, moved 0.59 Å)", "in the same DFT with Nb₅Ge₃ ending in Ge₂, Nb₂Ge at 1.1 Å, Nb₂ at 2.1 Å, which ranks 0.80 J/m² behind: contact potential +0.69 eV and work of separation 4.14 J/m², with a bare work function of 4.86 eV for Nb₅Ge₃ and Ge–Nb nearest across (its joined cell's furthest atom, of Nb, moved 0.60 Å)"], "bonding": "shortest distance across 2.61 Å (Ge–Nb, the film's atom first); contacts within 1.17 times their covalent radii and 0.7 Å of both atoms' shortest: Ge–Nb 5.2 per nm² at 2.61–2.81 Å, Nb–Nb 26.1 per nm² at 2.64–3.17 Å, Nb–Au 5.2 per nm² at 3.08–3.24 Å", "structure": {"cell_A": [[5.203, 0.0, 0.0], [0.0, 14.717, 0.0], [0.0, 0.0, 40.96]], "symbols": "Nb Nb Au Au Nb Nb Nb Nb Nb Nb Au Au Nb Nb Nb Nb Nb Nb Au Au Nb Nb Nb Nb Nb Nb Au Au Nb Nb Nb Nb Nb Nb Au Au Nb Nb Nb Nb Nb Nb Au Au Nb Nb Nb Nb Nb Nb Au Au Nb Nb Nb Nb Nb Nb Au Au Nb Nb Nb Nb Ge Ge Nb Nb Ge Nb Nb Nb Nb Ge Ge Nb Nb Ge Nb Nb Ge Ge Nb Nb Ge Nb Nb Nb Nb Ge Ge Nb Nb Ge Nb Nb Ge Ge Nb Nb Ge Nb Nb Nb Nb Ge Ge Nb Nb Ge Nb Nb Ge Ge Nb Nb Ge Nb Nb Nb Nb Ge Ge Nb Nb Ge Nb Nb", "substrate_atoms": 64, "positions_from_the_learned_potential_A": [[2.61, 1.03, 6.58], [0.01, 2.64, 6.58], [0.0, 14.65, 7.24], [2.61, 3.74, 7.24], [2.6, 6.49, 8.15], [0.0, 4.54, 8.15], [1.31, 1.84, 9.1], [3.91, 1.84, 9.09], [2.61, 4.65, 9.94], [0.0, 6.39, 9.95], [0.0, 3.68, 10.91], [2.6, 0.0, 10.91], [2.6, 2.76, 11.81], [0.0, 0.92, 11.81], [1.3, 5.52, 12.73], [3.9, 5.52, 12.73], [2.6, 0.92, 13.65], [0.0, 2.76, 13.65], [0.0, 0.0, 14.57], [2.6, 3.68, 14.57], [2.6, 6.42, 15.51], [0.0, 4.62, 15.51], [1.28, 1.85, 16.33], [3.88, 1.8, 16.5], [2.65, 4.52, 17.31], [0.05, 6.52, 17.31], [0.09, 3.67, 18.21], [2.39, 0.05, 18.28], [2.61, 2.74, 19.35], [5.06, 1.09, 19.08], [1.58, 5.53, 19.85], [4.18, 5.51, 19.86], [2.61, 8.39, 6.58], [0.01, 9.99, 6.58], [0.0, 7.29, 7.24], [2.61, 11.1, 7.24], [2.6, 13.85, 8.15], [0.0, 11.9, 8.15], [1.31, 9.2, 9.1], [3.91, 9.2, 9.09], [2.61, 12.0, 9.94], [0.0, 13.75, 9.95], [0.0, 11.04, 10.91], [2.6, 7.36, 10.91], [2.6, 10.12, 11.81], [0.0, 8.28, 11.81], [1.3, 12.88, 12.73], [3.9, 12.88, 12.73], [2.6, 8.28, 13.65], [0.0, 10.12, 13.65], [0.0, 7.36, 14.57], [2.6, 11.04, 14.57], [2.59, 13.8, 15.53], [5.19, 11.96, 15.53], [1.28, 9.24, 16.5], [3.89, 9.19, 16.32], [2.49, 11.96, 17.32], [5.09, 13.8, 17.33], [4.99, 10.98, 18.28], [2.69, 7.37, 18.21], [2.46, 9.95, 19.08], [0.01, 8.3, 19.35], [1.31, 12.57, 19.98], [3.9, 13.17, 19.97], [4.71, 5.52, 34.37], [2.1, 5.52, 34.38], [3.41, 0.32, 33.38], [3.41, 3.36, 33.38], [0.8, 1.84, 33.32], [0.81, 4.39, 32.27], [0.8, 14.0, 32.27], [4.7, 1.84, 30.91], [2.1, 1.84, 30.91], [3.4, 14.12, 30.89], [3.4, 4.27, 30.88], [0.8, 13.98, 29.45], [0.8, 4.42, 29.45], [0.8, 1.84, 28.53], [3.4, 3.34, 28.37], [3.41, 0.34, 28.37], [2.1, 5.52, 27.34], [4.71, 5.52, 27.34], [0.81, 0.36, 26.36], [0.79, 3.35, 26.28], [3.38, 1.86, 26.16], [3.39, 4.44, 25.2], [3.41, 13.99, 25.25], [2.12, 1.9, 23.77], [4.73, 1.85, 23.84], [0.84, 14.2, 23.87], [0.74, 4.3, 23.7], [3.53, 13.82, 22.52], [3.24, 4.41, 22.23], [3.62, 1.56, 21.45], [0.5, 3.28, 21.2], [1.12, 0.28, 21.31], [2.11, 12.88, 34.37], [4.7, 12.88, 34.38], [0.81, 7.68, 33.38], [0.81, 10.71, 33.38], [3.4, 9.19, 33.32], [3.41, 11.75, 32.27], [3.4, 6.64, 32.27], [2.1, 9.2, 30.91], [4.7, 9.2, 30.91], [0.8, 6.76, 30.89], [0.8, 11.63, 30.88], [3.4, 6.62, 29.45], [3.4, 11.78, 29.45], [3.4, 9.2, 28.53], [0.8, 10.69, 28.37], [0.8, 7.7, 28.37], [4.71, 12.88, 27.34], [2.1, 12.88, 27.34], [3.4, 7.68, 26.28], [3.41, 10.68, 26.36], [0.78, 9.18, 26.16], [0.81, 11.77, 25.25], [0.78, 6.6, 25.2], [4.72, 9.14, 23.77], [2.13, 9.19, 23.84], [3.34, 6.74, 23.7], [3.45, 11.56, 23.87], [0.64, 6.63, 22.23], [0.93, 11.93, 22.52], [1.02, 9.48, 21.45], [3.73, 10.76, 21.31], [3.1, 7.76, 21.2]], "relaxed_positions_A": [[2.61, 1.03, 6.58], [0.01, 2.64, 6.58], [0.0, 14.65, 7.24], [2.61, 3.74, 7.24], [2.6, 6.49, 8.15], [0.0, 4.54, 8.15], [1.31, 1.84, 9.1], [3.91, 1.84, 9.09], [2.61, 4.65, 9.94], [0.0, 6.39, 9.95], [0.0, 3.68, 10.91], [2.6, 0.0, 10.91], [2.6, 2.76, 11.81], [0.0, 0.92, 11.81], [1.3, 5.52, 12.73], [3.9, 5.52, 12.73], [2.6, 0.92, 13.65], [0.0, 2.76, 13.65], [0.0, 0.0, 14.57], [2.6, 3.68, 14.57], [2.61, 6.42, 15.49], [0.01, 4.62, 15.49], [1.27, 1.88, 16.37], [3.85, 1.8, 16.5], [2.6, 4.53, 17.31], [0.0, 6.5, 17.31], [0.03, 3.69, 18.21], [2.34, 0.05, 18.3], [2.6, 2.77, 19.36], [4.99, 1.09, 19.04], [1.52, 5.52, 19.88], [4.12, 5.52, 19.88], [2.61, 8.39, 6.58], [0.01, 9.99, 6.58], [0.0, 7.29, 7.24], [2.61, 11.1, 7.24], [2.6, 13.85, 8.15], [0.0, 11.9, 8.15], [1.31, 9.2, 9.1], [3.91, 9.2, 9.09], [2.61, 12.0, 9.94], [0.0, 13.75, 9.95], [0.0, 11.04, 10.91], [2.6, 7.36, 10.91], [2.6, 10.12, 11.81], [0.0, 8.28, 11.81], [1.3, 12.88, 12.73], [3.9, 12.88, 12.73], [2.6, 8.28, 13.65], [0.0, 10.12, 13.65], [0.0, 7.36, 14.57], [2.6, 11.04, 14.57], [2.59, 13.8, 15.53], [5.19, 11.95, 15.53], [1.25, 9.24, 16.5], [3.87, 9.16, 16.37], [2.44, 11.99, 17.31], [5.04, 13.76, 17.31], [4.94, 10.99, 18.3], [2.63, 7.35, 18.21], [2.38, 9.94, 19.04], [-0.01, 8.27, 19.36], [1.4, 12.51, 20.01], [4.0, 13.25, 20.01], [4.75, 5.52, 34.4], [2.14, 5.52, 34.4], [3.45, 0.32, 33.4], [3.45, 3.36, 33.4], [0.84, 1.84, 33.34], [0.85, 4.39, 32.3], [0.84, 14.0, 32.3], [4.74, 1.84, 30.93], [2.14, 1.84, 30.93], [3.44, 14.12, 30.91], [3.44, 4.28, 30.91], [0.84, 13.98, 29.47], [0.84, 4.42, 29.47], [0.84, 1.84, 28.55], [3.44, 3.34, 28.39], [3.44, 0.34, 28.39], [2.14, 5.52, 27.36], [4.74, 5.52, 27.36], [0.85, 0.35, 26.37], [0.83, 3.36, 26.31], [3.42, 1.85, 26.18], [3.43, 4.43, 25.21], [3.46, 13.98, 25.25], [2.15, 1.9, 23.8], [4.75, 1.86, 23.84], [0.86, 14.22, 23.86], [0.77, 4.28, 23.73], [3.49, 13.83, 22.54], [3.3, 4.42, 22.27], [3.59, 1.55, 21.45], [0.52, 3.26, 21.22], [1.07, 0.28, 21.28], [2.15, 12.88, 34.4], [4.74, 12.88, 34.4], [0.85, 7.68, 33.4], [0.85, 10.72, 33.4], [3.44, 9.2, 33.34], [3.45, 11.75, 32.3], [3.44, 6.64, 32.3], [2.14, 9.2, 30.93], [4.74, 9.2, 30.93], [0.84, 6.76, 30.91], [0.84, 11.63, 30.91], [3.44, 6.62, 29.47], [3.44, 11.78, 29.47], [3.44, 9.2, 28.55], [0.84, 10.69, 28.39], [0.84, 7.7, 28.39], [4.74, 12.88, 27.36], [2.14, 12.88, 27.36], [3.43, 7.68, 26.31], [3.45, 10.69, 26.37], [0.82, 9.18, 26.18], [0.86, 11.77, 25.25], [0.83, 6.6, 25.21], [4.75, 9.14, 23.8], [2.15, 9.18, 23.84], [3.37, 6.76, 23.73], [3.46, 11.53, 23.86], [0.7, 6.62, 22.27], [0.89, 11.93, 22.54], [0.99, 9.49, 21.45], [3.67, 10.75, 21.28], [3.13, 7.78, 21.22]], "largest_force_eV_per_A": 0.021}, "run_times": ["structure search with the learned potential PET-MAD and D3 (128 atoms): 393 s on 16 vCPUs (AMD EPYC).", "r²SCAN+rVV10 relaxation of a slab in our DFT code, 7 runs (64 to 128 atoms): 121 to 831 s each on 16 vCPUs (AMD EPYC, Intel Xeon).", "r²SCAN+rVV10 single point of a slab in our DFT code, 7 runs (64 to 128 atoms): 39 to 224 s each on 16 vCPUs (AMD EPYC, Intel Xeon)."]}